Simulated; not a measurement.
{"formula": "SrPb2PuO6", "space_group": "C2/m", "property": "magnetic ground state among collinear orders", "method": {"name": "r²SCAN+U (U = 1 eV on Pu)", "program": "dft", "known_error": "Our tests don't give its error for the magnetic order of a compound of Np or Pu, and it can choose the wrong order, or give one to a crystal that really has none."}, "notes": ["The moments are spins alone, and a site's is that within a sphere whose radius is about 0.4 of its atom's shortest bond.", "A label such as O1 counts that element's sites, in the structure's order.", "The values with spin–orbit coupling rest on a further run, with no atom moved and the spins started along c. All the others leave it out. A small change in an actinide's spin doesn't show that the coupling matters little.", "The moments on plutonium are the spins alone, without the orbital moment, which opposes the spin and is usually as large or larger. The real moments on plutonium, and their order, may be quite different, or they may vanish."], "caution": "Some of these results are doubtful; see the notes after them.", "structure": {"cell": {"a": 10.528, "b": 6.019, "c": 6.616, "beta": 125.08}, "sites": [["Sr", "2a", 0, 0, 0], ["Pb", "4i", 0.2439, 0, 0.6719], ["Pu", "2d", 0, 0.5, 0.5], ["O", "4i", 0.2978, 0, 0.2137], ["O", "8j", 0.0806, 0.2534, 0.3518]], "relaxed_in": "r²SCAN+U (U = 1 eV on Pu)", "starting_structure": "a calculated one from the Alexandria database"}, "values": {"magnetic_order": "antiferromagnetic", "kind_of_order_is_decided_in_this_method": false, "net_moment_μB_per_formula_unit": 0.0, "site_moments_μB": {"Pu": [1.86, -1.86], "O1": [0.12, -0.12], "O2": [0.03, -0.03]}, "with_spin_orbit": {"sizes_of_spin_moments_μB": {"Pu": 1.7}}, "without_it_on_the_same_k_points": {"sizes_of_spin_moments_μB": {"Pu": 1.86}}, "list_of_orders": [{"order": "the ground state's order (spins opposed in none of the Pu–Pu pairs at 6.02 Å, all at 6.06 Å, none at 6.36 Å and all at 6.62 Å)", "energy_meV_per_magnetic_atom": -0.3}, {"order": "spins opposed in none of the Pu–Pu pairs at 6.02 Å, none at 6.06 Å, all at 6.36 Å and all at 6.62 Å", "energy_meV_per_magnetic_atom": -0.2}, {"order": "parallel spins", "energy_meV_per_magnetic_atom": 0}, {"order": "spins opposed in all of the Pu–Pu pairs at 6.02 Å, half at 6.06 Å, half at 6.36 Å and none at 6.62 Å", "energy_meV_per_magnetic_atom": 0.2}]}, "ground_state": {"method": "r²SCAN+U", "program": "dft", "energy_above_hull_meV_per_atom": 89}, "notes_on_the_results": {"notes": ["By their coarse meshes of k-points, the list's energies can be several meV off.", "The lowest orders that were compared lie within 1 meV per magnetic atom of each other, so in this method the crystal would order only below about 10 K, if at all, unless other pairs of spins couple more strongly.", "The magnetic order is undecided, since the lowest states are too close to rank with confidence. One of them has a net moment of 2.0 μB per formula unit, and the values are for another. Spins are parallel out to 6.02 Å, and opposed in all of the Pu–Pu pairs at 6.06 Å and in none at 6.36 Å. With its spins parallel, the net moment is 2.00 μB per formula unit, which counts the spin outside the spheres too.", "This is the lowest state found from seven collinear starts. The list's distances and energies, per Pu, are from rougher runs with fewer k-points, on the structure relaxed from parallel spins. With the full k-points, and relaxed only where that promised a gain, this state lies 0.3 meV per Pu below parallel spins. Relaxing this order promised next to no gain, so its structure is the one to which the parallel start relaxed. The gap depends on the order: in r²SCAN+U and on the same k-points, another state, with a net moment of 2.0 μB per formula unit, has a gap that is 0.14 eV narrower. The list leaves out further states, from +0.2 up.", "The electrons with a U may settle in several states, and this is the lowest that a search found in this cell."]}}